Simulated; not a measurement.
{"formula": "Bi2O2(SeO3)", "space_group": "Aem2", "property": "effective masses", "method": {"name": "r²SCAN+rVV10 without spin–orbit coupling or phonons, as the bare bands' conductivity masses, averaged over each edge's carriers at 300 K", "program": "The DFT code and BoltzTraP2 26.3.1", "known_error": "Without spin–orbit coupling, masses in compounds of Tl, Pb, Bi, Po or At can be far off, and in our tests on two lead chalcogenides were about four times the measured ones or more."}, "notes": ["The layers lie in the bc plane.", "A carrier's mass is the harmonic mean over directions.", "The distance to the next band is the least at one k-point, among the states within 0.1 eV of the edge.", "Spin–orbit coupling on its heavy atoms can change the masses markedly.", "Coordinates of k are in the reciprocal axes of the conventional cell.", "The remaining notes are on the crystal's structure and ground state.", "Without spin–orbit coupling, a wide gap in r²SCAN+rVV10 of an oxide of Bi is typically within about 10% of the measured edge of absorption.", "With spin–orbit coupling a gap in r²SCAN+rVV10 is usually too narrow, so it needn't be nearer the real one than the gap without."], "caution": "The crystal's structure or ground state is in some doubt; see the notes after the results.", "structure": {"cell": {"a": 11.324, "b": 16.244, "c": 5.475}, "sites": [["Bi", "4c", 0.1193, 0.25, 0], ["Bi", "4c", 0.379, 0.25, 0.4682], ["Bi", "8d", 0.1113, 0.0851, 0.4653], ["Se", "8d", 0.3599, 0.0852, 0.9533], ["O", "4a", 0, 0, 0.2499], ["O", "4c", 0.2045, 0.25, 0.3635], ["O", "8d", 0.0109, 0.1625, 0.1958], ["O", "8d", 0.2301, 0.0548, 0.0796], ["O", "8d", 0.3029, 0.1565, 0.7525], ["O", "8d", 0.4221, 0.1452, 0.1732]], "relaxed_in": "r²SCAN+rVV10", "starting_structure": "a measured one from the Crystallography Open Database"}, "values": {"electron_mass_mₑ": 0.83, "electron_masses_by_direction_mₑ": {"along c": 0.46, "along a": 1.0, "along b": 2.2}, "electron_mass_within_layers_mₑ": 0.76, "electron_density_of_states_mass_mₑ": 1.0, "effective_density_of_conduction_states_at_300_K_per_cm3": 2.7e+19, "conduction_bottom_at": "zone-boundary point k = (0.5, 1, 0)", "distance_to_the_next_conduction_band_eV": 0.26, "hole_mass_mₑ": 2.4, "hole_masses_by_direction_mₑ": {"along b": 1.8, "along a": 1.9, "along c": 5.5}, "hole_mass_within_layers_mₑ": 2.7, "hole_density_of_states_mass_mₑ": 3.5, "effective_density_of_valence_states_at_300_K_per_cm3": 1.6e+20, "valence_top_at": "zone-boundary point k = (0.5, 1, 0)", "distance_to_the_next_valence_band_eV": 0.09}, "ground_state": {"method": "r²SCAN+rVV10", "program": "dft", "energy_above_hull_meV_per_atom": 0, "magnetic_order": "none"}, "notes_on_the_results": {"notes": ["The remaining notes are on the crystal's structure and ground state.", "The ground state's band edges weren't searched for again with spin–orbit coupling, so its gap with that may be too wide."]}, "run_times": {"this_property": ["r²SCAN+rVV10 single point with band energies, 5 runs (32 atoms, 24 k-points): from 25 s (bands at 28 k-points) to 2.0 min (bands at 320 k-points) on 16 vCPUs (AMD EPYC), summing to 7.1 min.", "r²SCAN+rVV10 single point with band energies (32 atoms, 24 k-points, bands at 1 k-point): 22 s on 4 vCPUs (AMD EPYC).", "BoltzTraP2, band interpolation and Boltzmann transport (32 atoms, 7 bands, 412 irreducible k-points): 4 s on 4 vCPUs (AMD EPYC).", "Together these used 1.9 vCPU-hours."]}}